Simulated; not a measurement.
{"formula": "MnPSe3", "space_group": "R-3", "property": "relaxed structure and ground state", "method": {"name": "vdW-DF2", "program": "VASP 6.6.1", "in_general": "The crystal is relaxed with density functional theory in VASP, a plane-wave PAW code, using vdW-DF2, a nonlocal van der Waals functional, with spin. DFT starts from a learned potential's guess (PET-MAD or PET-OMat) where that lies near the starting structure, and from the starting structure too where the guess goes far. A few collinear magnetic orders are tried wherever a moment survives, and the relaxation keeps the starting symmetry unless such an order lowers it. All this is at 0 K, for perfectly ordered crystals, without zero-point energy, spin–orbit coupling or a Hubbard U. VASP gives the energies, forces and stresses, and our own optimiser moves the atoms and the cell, with the stress corrected for the finite cutoff.", "caveats": ["This functional's exchange is a GGA's, which makes a magnetic insulator's gap far too narrow, or closes it. In our test rev-vdW-DF2 gave NiCl₂ 1.0 eV, where HSE06 gave 4.2."]}, "notes": ["This functional's exchange is a GGA's, which makes a magnetic insulator's gap far too narrow, or closes it. In our test rev-vdW-DF2 gave NiCl₂ 1.0 eV, where HSE06 gave 4.2."], "values": {"volume_Å3_per_atom": 26.19, "density_g_per_cm3": 4.09, "formation_energy_eV_per_atom": -0.246, "band_gap_eV": 0.96, "least_direct_gap_eV": 1.05, "magnetic_order": "antiferromagnetic", "net_spin_moment_μB_per_formula_unit": 0.0, "largest_atomic_spin_moment_μB": 4.27}, "structure": {"cell": {"a": 6.604, "c": 20.805}, "sites": [["Mn", "6c", 0, 0, 0.1675], ["P", "6c", 0, 0, 0.4448], ["Se", "18f", -0.0011, 0.3349, 0.2501]], "relaxed_in": "vdW-DF2", "starting_structure": "a calculated one from the Materials Project", "before_relaxation": {"space_group": "R-3", "cell": {"a": 6.4, "c": 20.716}, "sites": [["Mn", "6c", 0, 0, 0.1676], ["P", "6c", 0, 0, 0.4464], ["Se", "18f", 0.0017, 0.3378, 0.2488]]}}, "notes_on_the_results": {"notes": ["Relaxed MnPSe₃: space group R-3, 10 atoms in the primitive cell, 26.19 Å³ per atom, 4.09 g/cm³", "Neighbours: Mn has 6 Se (3 at 2.80 and 3 at 2.81 Å) [MnSe₆ octahedron, angles 85 to 94°]. P has 3 Se at 2.28 Å and 1 P at 2.30 Å. Se has 1 P at 2.28 Å and 2 Mn at 2.80 and 2.81 Å. The shortest Mn–Mn distance is 3.81 Å.", "The strongest bonds, judged by their lengths, form layers, and the shortest contact between those is Se–Se at 4.10 Å.", "Formation energy: −0.246 eV per atom, from antiferromagnetic γ-Mn (space group I4/mmm, not its usual form), black P (space group Cmce; measured enthalpies usually start from red P or else from white P, which lies higher) and trigonal Se (space group P3_121).", "Magnetism: antiferromagnetic, with no net moment. Spins are opposed in all of the Mn–Mn pairs at 3.81 Å. The spins form alternating (101) layers, 1.9 to 3.7 Å apart. The moments within atomic spheres, whose radii are about 0.4 of each atom's shortest bond and so grow with it, are Mn ±4.27 μB.", "This is the lowest state found from eight collinear starts. On the structure relaxed from parallel spins, rougher runs with fewer k-points give the states these energies in meV per Mn, by the share of Mn–Mn pairs that are opposed: this order (all at 3.82 Å and all at 7.01 Å), −66; all at 3.82 Å and none at 7.01 Å, −66; 1/3 at 3.82 Å and all at 7.01 Å, −44; 1/3 at 3.82 Å and none at 7.01 Å, −44; parallel, 0. With each relaxed and with the full k-points, this state lies 69 meV per Mn below parallel spins. The list leaves out further states, from −37 up.", "Band gap (vdW-DF2): 0.96 eV, indirect, from a point near k = (0.25, −0.12, 0.29) to a point near k = (0.34, 0.32, 0.1). The least direct gap is 1.05 eV, at Γ. Here k is in the reciprocal axes of the conventional cell."]}, "run_times": {"this_calculation": ["VASP, vdW-DF2 single point, 5 runs (10 atoms, spin-polarised): from 44 s (25 k-points, light settings) to 4.3 min (128 k-points) on 16 vCPUs, summing to 8.4 min.", "VASP, vdW-DF2 single point, 6 runs (20 atoms, spin-polarised, light settings): from 1.8 min (25 k-points) to 4.1 min (32 k-points) on 32 vCPUs, summing to 18 min.", "The learned potential PET-OMat, finite-difference Hessian to precondition DFT's relaxation, 5 runs (10 atoms): 8 to 10 s each on 4 vCPUs (AMD EPYC), summing to 44 s.", "VASP, vdW-DF2 relaxation, 5 runs (10 atoms, spin-polarised): from 3.9 min (25 k-points, 5 steps) to 7.6 min (50 k-points, 6 steps) on 16 vCPUs (AMD EPYC), summing to 29 min.", "VASP, vdW-DF2 single point with band energies (10 atoms, 98 k-points, bands at 140 k-points, spin-polarised): 6.4 min on 16 vCPUs (AMD EPYC).", "Together these used 22 vCPU-hours."]}}